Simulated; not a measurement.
{"formula": "GeSe2", "space_group": "I-42d", "property": "a dopant's or impurity's charge states, levels and formation energy", "of": {"defect": "Gd on Ge's site"}, "series": ["Guests on Ge's site in GeSe2 (I-42d)", "Gd on Ge's site in different crystals"], "results": {"r²SCAN+rVV10": {"method": {"name": "r²SCAN+rVV10 supercell at one k-point, searched from several starting structures in PBEsol, corrected for its size, and set against HSE06's band edges, with the energies of the states that are stable or nearly so from a larger supercell of 96 atoms, with the 4f electrons of Gd held in the core, as many as Gd³⁺ has", "program": "VASP 6.6.1 for the supercells and the alignment of the band edges, and our DFT code for the host's permittivities, gap in HSE06 and competing phases, with our own scripts for the search, the relaxations and the size correction", "known_error": "As it's run here, 23 levels of single acceptors were 0.20 eV from measured ones on average, or 48% of their mean depth, and mostly too deep. It gave no value for 1 more, which may be the harder ones. The tests of the method as it's run here weren't blind: the calculation, and our rules for which values count, were refined after results on those cases had been seen, though nothing was fitted to them. With earlier builds and no larger supercell, a blind test missed our pass mark on 15 acceptors, whose depths were 0.20 eV from measured ones on average (75% of the mean depth), and mostly too large. Any level at which the 4f shell of Gd gains or loses an electron is missing, and so is any charge that needs one. Localised holes have come out as much as 0.8 eV too deep, which for Zn in Ga₂O₃ was 108% of the measured depth. Formation energies were checked only for 8 interstitial 3d metals in Si, and were 0.43 eV (16%) from measured ones on average, and mostly too low.", "formation_energies": "They are VASP's, all raised by 0.03 eV, which is our DFT code's difference from it on single points at a charge of −1, each with its own elements. That is because VASP's PAW files here are lighter."}, "values": {"host_band_gap_in_HSE06_eV": 2.38, "stable_charges": [1, 0, -1], "transition_levels": [{"charges": "+1/0", "rests_on": "the carrier's orbital in the distorted cell without it, which avoids self-interaction", "above_valence_band_eV": 0.57, "below_conduction_band_eV": 1.81}, {"charges": "0/-1", "rests_on": "the carrier's orbital in the distorted cell without it, which avoids self-interaction", "above_valence_band_eV": 0.59, "below_conduction_band_eV": 1.78, "kind": "hole localised at the defect"}], "formation_energy_with_fermi_level_at_valence_band_top_eV": {"+1": -2.75, "0": -2.18, "-1": -1.59}, "formation_energy_with_fermi_level_in_mid_gap_eV": -2.78, "growth_for_these_energies": {"chemical_potentials_from_elements_at_0_K_eV": {"Gd": 0.0, "Ge": 0.0}}, "unpaired_electrons_outside_4f_shells": {"+1": 0, "0": 1, "-1": 0}, "capture_of_a_carrier": {"charge_before": 0, "captures": "electron", "zero_phonon_line_eV": 1.78, "relaxation_energy_eV": 0.51, "mean_phonon_energy_meV": 21, "huang_rhys_factor": null, "classical_barrier_to_nonradiative_capture_eV": 0.79, "emission_peak_if_radiative_eV": 1.27, "emission_width_at_300_K_eV": 0.39}}, "bader_charges": {"method": "Bader's partition of r²SCAN+rVV10's density in our DFT code, on VASP's structures and spins, in units of e. They are usually much smaller than formal charges.", "by_the_cell's_charge": {"+1": {"guest": 1.85, "atom_that_it_replaces": 1.01, "nearest_neighbours": [{"element": "Se", "count": 6, "mean_charge": -0.57, "in_the_perfect_crystal": -0.5}]}, "−1": {"guest": 1.8, "atom_that_it_replaces": 1.01, "nearest_neighbours": [{"element": "Se", "count": 4, "in_the_perfect_crystal": -0.5}]}}}, "second_code": {"method": "Our DFT code repeated the stable states in r²SCAN+rVV10 as single points on VASP's structures and spins, with its own PAW files and its own energies of the elements. It then searched each for a lower electronic state, with the spin free and the atoms held. The structures, the band edges, any change in a larger supercell and any hydrogen-like estimate are taken from the first calculation, so those aren't checked. For a localised carrier only the closed shell at its structure was repeated, since its energy is taken from that.", "levels_above_valence_band": {"(+1/0)": {"VASP_eV": 0.57, "dft_eV": 0.58, "difference_as_percent_of_the_gap": 0.7}, "(0/−1)": {"VASP_eV": 0.59, "dft_eV": 0.58, "difference_as_percent_of_the_gap": -0.5}}, "formation_energy_from_the_elements_in_mid_gap": {"VASP_eV": -2.81, "dft_eV": -2.78, "difference_as_percent": 1.2}, "search_by_charge": {"+1": "It found no state more than 0.05 eV lower.", "−1": "It found no state more than 0.05 eV lower."}}}, "HSE06": {"method": {"name": "HSE06 supercell at one k-point, with the atoms relaxed from where r²SCAN+rVV10 left them after a search in PBEsol, and corrected for its size, with r²SCAN+rVV10's changes of energy in a larger supercell of 96 atoms, with the 4f electrons of Gd held in the core, as many as Gd³⁺ has", "program": "Our DFT code, after the semilocal runs in VASP 6.6.1, with our own scripts for the search, the relaxations and the size correction", "known_error": "As it's run here, 22 levels of single acceptors were 0.12 eV from measured ones on average, or 29% of their mean depth. It gave no value for 2 more, which may be the harder ones. The tests of the method as it's run here weren't blind: the calculation, and our rules for which values count, were refined after results on those cases had been seen, though nothing was fitted to them. Any level at which the 4f shell of Gd gains or loses an electron is missing, and so is any charge that needs one. It usually binds a localised hole less deeply than the study in r²SCAN does."}, "values": {"host_band_gap_eV": 2.45, "stable_charges": [1, -1], "transition_levels": [{"charges": "+1/-1", "below_conduction_band_eV": 1.76}]}}, "DD-RSH-CAM": {"method": {"name": "DD-RSH-CAM supercell at one k-point, with the atoms relaxed from where r²SCAN+rVV10 left them after a search in PBEsol, and corrected for its size, with r²SCAN+rVV10's changes of energy in a larger supercell of 96 atoms, with the 4f electrons of Gd held in the core, as many as Gd³⁺ has", "program": "Our DFT code, after the semilocal runs in VASP 6.6.1, with our own scripts for the search, the relaxations and the size correction", "known_error": "As it's run here, 20 levels of single acceptors were 0.53 eV from measured ones on average, or 122% of their mean depth, and mostly too deep. We count that as a miss. It gave no value for 4 more, which may be the harder ones. The tests of the method as it's run here weren't blind: the calculation, and our rules for which values count, were refined after results on those cases had been seen, though nothing was fitted to them. Any level at which the 4f shell of Gd gains or loses an electron is missing, and so is any charge that needs one. Localised holes have come out over 1 eV too deep, which for Li in MgO is over 150% of the measured depth."}, "values": {"host_band_gap_eV": 2.85, "stable_charges": [1, -1], "transition_levels": [{"charges": "+1/-1", "above_valence_band_eV": 0.87, "below_conduction_band_eV": 1.98}]}}}, "formation_energy_from_the_elements_in_mid_gap": {"about": "The guest comes from its element at 0 K, and any atom that it replaces returns to its own, so no compound limits their chemical potentials. The Fermi level is in the middle of HSE06's gap, and each method has its own lowest charge there. The elements have r²SCAN's structures and magnetic orders in each method, but for weak moments and moves worth under 0.05 eV, and any change that r²SCAN found in a larger supercell is added in each. Unless it's noted otherwise, the r²SCAN and rev-vdW-DF2 values are VASP's, shifted by our DFT code's difference from it on single points in r²SCAN. The HSE06 value comes from the same code and supercells as its levels, with no dispersion forces. The rev-vdW-DF2 value comes from single points in VASP on r²SCAN's structures and spins, at each charge within 0.5 eV of the lowest in r²SCAN. HSE06's and rev-vdW-DF2's formation energies haven't been checked against measurements. The 4f electrons of Gd are held in the core, in the metal too, which may move all these values alike by some tenths of an eV.", "r²SCAN+rVV10": {"program": "VASP, shifted towards our DFT code", "charge": -1, "energy_eV": -2.78}, "HSE06": {"program": "our DFT code", "charge": -1, "energy_eV": -2.6, "by_charge_with_fermi_level_at_valence_band_top_eV": {"+1": -2.74, "−1": -1.37}}, "rev-vdW-DF2": {"program": "VASP, shifted towards our DFT code", "charge": -1, "energy_eV": -2.31}, "agreement": {"on_the_sign": "they agree", "spread_eV": 0.47, "spread_as_percent_of_the_mean_size": 18}}, "explaining_quantities": {"about": "These are for the first supercell, and the charges that came out stable, except those whose energy is only an estimate. Each functional relaxes from the last one's structure, and stops once it's predicted to gain under 8 meV more (16 in r²SCAN, after its first step), so distances may be a few hundredths of an Å off its own minimum, or still the last one's. One k-point can split bonds that should be equal, by as much as 6% for a soft centre in a narrow gap, and so a splitting of that size doesn't show a real distortion. A guest's move off its site may be false too. Orbitals are Kohn–Sham ones at the supercell's one k-point, which misses the band edges, and count from that functional's own valence-band top with no correction for the cell's charge, so they aren't transition levels. The nearest atoms needn't all be bonded.", "host_band_edges_on_r²SCAN+rVV10's_structure_with_the_mean_potentials_aligned": {"r²SCAN+rVV10": {"valence_band_top_eV": 0.0, "conduction_band_bottom_eV": 1.8}, "HSE06": {"valence_band_top_eV": -0.28, "conduction_band_bottom_eV": 2.09}}, "host_static_permittivity_in_r²SCAN_principal_values": [9.4, 9.4, 10.5], "r²SCAN+rVV10": {"moments_and_shares": "within VASP's atomic spheres", "nearest_atoms_of_the_replaced_atom_Å": {"Se": [2.37, 2.37, 2.37, 2.37]}, "by_charge": {"+1": {"nearest_atoms_Å": {"Se": [2.74, 2.74, 2.85, 2.86, 3.07, 3.09], "Ge": [3.39, 3.41]}, "guest_off_its_site_Å": 2.03, "largest_move_of_a_host_atom_Å": 0.93, "the_cell's_moment_μB": 0, "highest_filled_orbital": {"eV": 0.09, "percent_on_the_guest": 2}, "lowest_empty_orbital": {"eV": 1.76, "percent_on_the_guest": 3}}, "0": {"nearest_atoms_Å": {"Se": [2.71, 2.74, 2.76, 2.84]}, "guest_off_its_site_Å": 0.59, "largest_move_of_a_host_atom_Å": 0.76, "percent_of_the_trapped_carrier_on_the_guest": 5}, "-1": {"nearest_atoms_Å": {"Se": [2.75, 2.75, 2.75, 2.75]}, "guest_off_its_site_Å": 0.04, "largest_move_of_a_host_atom_Å": 0.44, "the_cell's_moment_μB": 0, "highest_filled_orbital": {"eV": 0.01, "percent_on_the_guest": 3}, "lowest_empty_orbital": {"eV": 2.08, "percent_on_the_guest": 4}}}}, "HSE06": {"moments_and_shares": "Hirshfeld's and Voronoi's, in our DFT code", "nearest_atoms_of_the_replaced_atom_Å": {"Se": [2.36, 2.36, 2.36, 2.36]}, "by_charge": {"+1": {"nearest_atoms_Å": {"Se": [2.74, 2.74, 2.85, 2.85, 3.07, 3.09], "Ge": [3.39]}, "guest_off_its_site_Å": 2.0, "largest_move_of_a_host_atom_Å": 0.93, "the_cell's_moment_μB": 0, "highest_filled_orbital": {"eV": 0.08, "percent_on_the_guest": 2}, "lowest_empty_orbital": {"eV": 2.44, "percent_on_the_guest": 4}}, "-1": {"nearest_atoms_Å": {"Se": [2.73, 2.73, 2.73, 2.73]}, "guest_off_its_site_Å": 0.04, "largest_move_of_a_host_atom_Å": 0.43, "the_cell's_moment_μB": 0, "highest_filled_orbital": {"eV": -0.01, "percent_on_the_guest": 2}, "lowest_empty_orbital": {"eV": 2.73, "percent_on_the_guest": 4}}}}, "DD-RSH-CAM": {"moments_and_shares": "Hirshfeld's and Voronoi's, in our DFT code", "nearest_atoms_of_the_replaced_atom_Å": {"Se": [2.36, 2.36, 2.36, 2.36]}, "by_charge": {"+1": {"nearest_atoms_Å": {"Se": [2.74, 2.75, 2.86, 2.86, 3.08, 3.1], "Ge": [3.4]}, "guest_off_its_site_Å": 2.01, "largest_move_of_a_host_atom_Å": 0.93, "the_cell's_moment_μB": 0, "highest_filled_orbital": {"eV": 0.1, "percent_on_the_guest": 2}, "lowest_empty_orbital": {"eV": 2.86, "percent_on_the_guest": 3}}, "-1": {"nearest_atoms_Å": {"Se": [2.73, 2.74, 2.74, 2.74]}, "guest_off_its_site_Å": 0.04, "largest_move_of_a_host_atom_Å": 0.44, "the_cell's_moment_μB": 0, "highest_filled_orbital": {"eV": 0.0, "percent_on_the_guest": 2}, "lowest_empty_orbital": {"eV": 3.15, "percent_on_the_guest": 5}}}}}, "structure": {"host": {"relaxed_in": "r²SCAN+rVV10", "relaxed_by": "our DFT code", "cell": {"a": 5.793, "c": 9.642}, "sites": [["Ge", "4a", 0, 0, 0], ["Se", "8d", 0.2477, 0.25, 0.125]], "starting_structure": "a calculated one from the Materials Project"}, "defect_in_r²SCAN+rVV10": {"supercell_vectors_Å": [[-11.586, 0.0, 0.0], [0.0, -11.586, 0.0], [-5.793, -5.793, 9.642]], "the_16_nearest_atoms_from_the_guest_by_charge_Å": {"+1": [["Se", -2.05, 1.66, 0.75], ["Se", 2.07, -1.63, 0.75], ["Se", 1.87, 1.29, -1.71], ["Se", -1.87, -1.27, -1.75], ["Se", -0.95, -0.78, 2.81], ["Se", 0.85, 0.82, 2.86], ["Ge", -3.35, 0.2, -0.47], ["Ge", 3.37, -0.16, -0.45], ["Se", 1.45, -1.5, -3.84], ["Se", -1.46, 1.51, -3.87], ["Se", 1.46, 4.34, 0.85], ["Se", -1.47, -4.36, 0.81], ["Se", -4.41, -1.43, 0.89], ["Se", 4.47, 1.45, 0.88], ["Ge", 0.07, -2.61, 4.16], ["Se", 1.58, -4.4, -1.53]], "0": [["Se", -1.9, 1.82, -0.67], ["Se", -1.62, -1.45, 1.67], ["Se", 1.57, 1.58, 1.63], ["Se", 2.03, -1.83, -0.76], ["Se", -1.54, -1.18, -2.97], ["Se", 1.52, 1.3, -2.94], ["Ge", -3.11, 0.28, -1.89], ["Ge", 3.17, -0.14, -1.96], ["Ge", -0.2, -2.78, 2.9], ["Ge", 0.14, 2.87, 2.9], ["Se", 1.36, -1.35, 4.01], ["Se", -1.4, 1.45, 4.07], ["Se", 4.31, 1.43, -0.62], ["Se", -1.48, -4.33, -0.64], ["Se", -4.42, -1.31, -0.69], ["Se", 1.44, 4.44, -0.66]], "-1": [["Se", -1.75, -1.75, 1.2], ["Se", 1.73, 1.74, 1.24], ["Se", -1.72, 1.73, -1.28], ["Se", 1.75, -1.73, -1.24], ["Ge", 0.19, 2.98, 2.41], ["Ge", -0.22, -3.0, 2.38], ["Ge", 2.98, -0.2, -2.44], ["Ge", -2.98, 0.2, -2.46], ["Se", 1.3, -1.49, 3.42], ["Se", -1.32, 1.45, 3.48], ["Se", 1.45, 1.3, -3.5], ["Se", -1.47, -1.33, -3.52], ["Se", -1.38, 4.33, 1.22], ["Se", -4.36, -1.36, -1.28], ["Se", 4.37, 1.36, -1.27], ["Se", 1.34, -4.39, 1.22]]}}}, "notes": {"on all the methods": ["Charges from +1 to −1 were calculated, in a supercell of 48 atoms whose images lie 11.6 Å apart. There, at one mean-value k-point, away from Γ, VASP relaxed 44 defect structures with PBEsol, and then, with r²SCAN+rVV10, the best at each charge that the defect held. A relaxation stops, often at its first step in the second functional, once it is predicted to gain under 4 meV more in the first or 8 meV in the second (16 after its first step), and that gain is counted. One that runs out of steps may have up to 50 meV left. The size correction (after Kumagai and Oba) uses a static permittivity of 9.4 to 10.5 by axis. Of the structures in PBEsol, 28 began from random distortions, at charges of +1, 0 and −1, and one of these came to no usable end. Where PBEsol left other forms near the best there, the lowest few were relaxed in r²SCAN+rVV10 too. Last, five in PBEsol began from the best structure of a nearby charge. That stage found no clearly lower state that is counted.", "At a charge of −1 at least one starting structure didn't settle, or moved atoms too far out for this cell, and is left out. The 4f electrons of Gd are held in the core, so any band edge, level or trapping that they would bring is left out.", "At a charge of +1 it has moved so far that it is really an interstitial beside a vacancy.", "This Gd has no valence electron left to give once the defect's charge is −1, so at +1 the further holes are on the host's atoms.", "Only the nearest neighbours are listed, so longer bonds may be left out.", "Every value leaves out spin–orbit coupling, which in r²SCAN+rVV10 narrows the host's gap by 0.06 eV (4%).", "The host was relaxed with its symmetry kept. On a coarser k-mesh that both codes took, VASP's gap with the supercell's PAW files differs from our DFT code's in HSE06 by +0.000 eV (+0.0%), and in DD-RSH-CAM by −0.019 eV (−0.7%).", "DD-RSH-CAM's share of exact exchange comes from the electronic permittivity in r²SCAN, and wasn't made self-consistent. Fitted to the screening in the random-phase approximation on r²SCAN's bands, its inverse range is 1.19 Å⁻¹.", "The search can still miss a lower structure. In 91 settled defects of a random sample, twelve further random starting structures at each charge that they held lowered the least energy at some Fermi level by over 0.1 eV in 11, in r²SCAN's first supercell. The median of those falls was 0.4 eV (17% of the gap), and the largest 1.9 eV. Counting unstable charges too, 27 of 424 states fell by over 0.1 eV. This record's values include no such further random structures.", "To scale any error here, 0.1 eV is 4.2% of this crystal's gap in HSE06. The tests and other runs of ours that the methods' notes cite mostly used earlier builds of the programs."], "on r²SCAN+rVV10": ["Aligned by the mean electrostatic potential, HSE06's valence-band top lies 0.28 eV below r²SCAN+rVV10's, and its conduction-band bottom 0.29 eV above r²SCAN+rVV10's, whose gap is 1.80 eV with the supercell's settings. Unless it is said below, a deep level stays put while those edges move, so its depth changes by that edge's shift.", "With r²SCAN+rVV10, VASP also relaxed the states that are stable or nearly so in a larger supercell, of 96 atoms whose images lie 15.1 Å apart, and corrected them likewise. That changed their energies by −0.04 eV at +1, −0.07 eV at 0 with the hole trapped and −0.01 eV at −1. One more state was run in that cell, but at a charge of 0 in a form that isn't r²SCAN+rVV10's stable one, a carrier that was held in the first cell didn't stay localised there by our test, which can be too strict, so its energy is less sure. The results include those changes, while the structures and the relaxation that follows a capture are the first cell's. Any other charge takes the change of the nearest one that was repeated without a trapped carrier. Counting from the valence-band top, the first cell alone gave (+1/−1) at 0.56 eV.", "At the level (0/−1) the hole is localised on a pair of Se that were 3.71 Å apart. Its energy is taken from the orbital that it empties, in the distorted cell with that orbital filled, since r²SCAN would spread it out, and moves with the valence-band top from r²SCAN to HSE06.", "At a charge of −1, it has 4 Se at 2.75 Å, where Ge had 4 Se at 2.37 Å. At a charge of +1, it has 6 Se at 2.74 to 3.09 Å, where Ge had 4 Se at 2.37 Å, and lies 2.0 Å off the site, and 2 Se atoms have moved 0.9 Å towards the defect's site, and two Se have formed a bond of 2.41 Å. At a charge of 0 the defect has the localised hole. It is shared by two Se, which close from 3.71 to 3.15 Å and hold 38% and 30% of its orbital.", "At a charge of 0 the defect can capture an electron from the conduction-band bottom, which frees 1.78 eV. The atoms then move, by 11.7 amu^½ Å in mass-weighted distance, and give 0.51 eV to phonons, so the emission peaks at 1.27 eV. Of that relaxation, 0.08 eV is the correction for the cell's size, mostly for the ions' polarisation beyond it. The motion and its forces are only those within the cell. By the forces that set off that motion, the phonons' mean energy is 21 meV. That makes the band 0.24 eV wide at half its height in the cold, and 0.39 eV at 300 K. The two states' parabolas cross 0.79 eV up, which is the classical barrier to capture without light. Any error in HSE06's gap passes into these energies. Stiff modes rule the phonons' mean energy, and far softer ones the atoms' motion, so that Huang–Rhys factor can't be trusted. This isn't the light of a transition within Gd's own d or f shells, which wasn't calculated. In our tests of an earlier version of this method in GaN, emission peaks were 0.15 to 0.9 eV too low, or 4 to 26% of its gap.", "The supercell's shape and volume were held, and the strain around this Gd reaches its images, so the formation energies may be too high or too low.", "The charge 0 is stable by only 0.01 eV, which is within this method's error, so it may not be stable at all.", "The formation energies count from the elements at 0 K, and not from a real growth, since a compound that limits that is held out so that predictions can be checked on it. So they don't tell how readily the defect forms, and may be below zero."], "on HSE06": ["Our DFT code then relaxed the perfect cell and four of the defect's structures in HSE06, on the same lattice but without dispersion forces. The perfect cell's atoms moved by up to 0.02 Å, which gained 0.05 eV, and the defect's structures were given the same moves beforehand. The valence-band top and the gap of 2.44 eV are HSE06's by our DFT code for the crystal's own cell, whose atoms were relaxed likewise, but on a k-mesh and with its symmetry kept. That widened the gap by 0.07 eV.", "At each structure's end our DFT code searched for a lower electronic state, with the net spin free. The atoms were held in that search, so it can miss a state that is lower only once they have moved. For the states that count it found none more than 0.03 eV lower.", "With r²SCAN+rVV10, VASP also relaxed the states that are stable or nearly so in a larger supercell, of 96 atoms whose images lie 15.1 Å apart, and corrected them likewise. That changed their energies by −0.04 eV at +1, −0.07 eV at 0 and −0.01 eV at −1. One more state was run in that cell, but at a charge of 0 in a form that isn't r²SCAN+rVV10's stable one, a carrier that was held in the first cell didn't stay localised there by our test, which can be too strict, so its energy is less sure. HSE06 wasn't run in that cell, and its energies at those charges are given the same changes. Any other charge takes the change of the nearest one that was repeated without a trapped carrier. Where its own hole is spread and not trapped, that state takes the change of the one without it.", "As the Fermi level rises through the gap, the defect's charge goes from +1 to −1. (+1/−1) lies 0.68 eV above the valence-band top and 1.76 eV below the conduction-band bottom. It takes more than one electron at once (negative U), and there the charge 0 lies 0.18 eV higher.", "Counting from the valence-band top, the study from r²SCAN+rVV10's energies, in HSE06's gap of 2.38 eV on r²SCAN's structure, has (+1/0) at 0.57 eV; (0/−1) at 0.59 eV. That study's energy at a charge of 0 isn't plain r²SCAN's, whose self-interaction tends to spread a carrier. The trapped hole's energy is taken from its orbital, as calculated in the same structure without that carrier.", "At a charge of −1, it has 4 Se at 2.73 Å, where Ge had 4 Se at 2.36 Å. At a charge of +1, it has 6 Se at 2.74 to 3.09 Å, where Ge had 4 Se at 2.36 Å, and lies 2.0 Å off the site, and 2 Se atoms have moved 0.9 Å towards the defect's site, and two Se have formed a bond of 2.37 Å.", "The defect's own relaxation in HSE06 gained 0.03 eV at +1, 0.07 eV at 0 and 0.02 eV at −1. With self-interaction taken out, the study in r²SCAN traps a hole 0.59 eV from the valence-band top, at a charge of 0. Methods can differ by half an eV or more on such a carrier, even on one structure.", "The following capture's numbers are only for information, and aren't settled, since one of its two states isn't counted as stable. At a charge of 0 the defect can capture an electron from the conduction-band bottom, which frees 1.95 eV. The atoms then move, by 11.1 amu^½ Å in mass-weighted distance, and give 0.63 eV to phonons, so the emission peaks at 1.31 eV. Of that relaxation, 0.06 eV is the correction for the cell's size, mostly for the ions' polarisation beyond it. The motion and its forces are only those within the cell. By the forces that set off that motion, the phonons' mean energy is 21 meV, and so the Huang–Rhys factor is 30. That makes the band 0.27 eV wide at half its height in the cold, and 0.44 eV at 300 K. The two states' parabolas cross 0.68 eV up, which is the classical barrier to capture without light. Any error in HSE06's gap passes into these energies. This capture is at the level (0/−1), 0.50 eV above the valence-band top and 1.95 eV below the conduction-band bottom. That isn't among the levels above, since the state at a charge of 0 misses being stable by 0.18 eV where it comes nearest. In that state, with one unpaired electron and 74% of the atoms' spin on two Se, it has 4 Se at 2.71 to 2.84 Å, where Ge had 4 Se at 2.36 Å, and lies 0.6 Å off the site, and one Se atom has moved 0.8 Å away from the defect's site.", "HSE06 often makes so wide a gap too narrow, by a few tenths of an eV or, in the widest, by over 2 eV, so levels may lie further from one edge or both than is given, and one just inside the true gap may be missed."], "on DD-RSH-CAM": ["Our DFT code then relaxed the perfect cell and four of the defect's structures in DD-RSH-CAM, on the same lattice but without dispersion forces. The perfect cell's atoms moved by up to 0.02 Å, which gained 0.07 eV, and the defect's structures were given the same moves beforehand. The valence-band top and the gap of 2.85 eV are DD-RSH-CAM's by our DFT code for the crystal's own cell, whose atoms were relaxed likewise, but on a k-mesh and with its symmetry kept. That widened the gap by 0.09 eV. DD-RSH-CAM's share of exact exchange falls from 100% at short range to 14% at long range, which is the inverse of the crystal's electronic permittivity, and is half way between at 0.4 Å.", "At each structure's end our DFT code searched for a lower electronic state, with the net spin free. The atoms were held in that search, so it can miss a state that is lower only once they have moved. For the states that count it found none more than 0.03 eV lower.", "With r²SCAN+rVV10, VASP also relaxed the states that are stable or nearly so in a larger supercell, of 96 atoms whose images lie 15.1 Å apart, and corrected them likewise. That changed their energies by −0.04 eV at +1, −0.07 eV at 0 and −0.01 eV at −1. One more state was run in that cell, but at a charge of 0 in a form that isn't r²SCAN+rVV10's stable one, a carrier that was held in the first cell didn't stay localised there by our test, which can be too strict, so its energy is less sure. DD-RSH-CAM wasn't run in that cell, and its energies at those charges are given the same changes. Any other charge takes the change of the nearest one that was repeated without a trapped carrier. Where its own hole is spread and not trapped, that state takes the change of the one without it.", "As the Fermi level rises through the gap, the defect's charge goes from +1 to −1. (+1/−1) lies 0.87 eV above the valence-band top and 1.98 eV below the conduction-band bottom. It takes more than one electron at once (negative U), and there the charge 0 lies 0.18 eV higher.", "Counting from the valence-band top, the study from r²SCAN+rVV10's energies, in HSE06's gap of 2.4 eV, has (+1/0) at 0.57 eV; (0/−1) at 0.59 eV. That puts (+1/0) 1.81 eV and (0/−1) 1.78 eV below HSE06's conduction-band bottom. That study's energy at a charge of 0 isn't plain r²SCAN's, whose self-interaction tends to spread a carrier. The trapped hole's energy is taken from its orbital, as calculated in the same structure without that carrier.", "At a charge of −1, it has 4 Se at 2.74 Å, where Ge had 4 Se at 2.36 Å. At a charge of +1, it has 6 Se at 2.74 to 3.10 Å, where Ge had 4 Se at 2.36 Å, and lies 2.0 Å off the site, and 2 Se atoms have moved 0.9 Å towards the defect's site, and two Se have formed a bond of 2.36 Å.", "The defect's own relaxation in DD-RSH-CAM gained 0.03 eV at +1, 0.07 eV at 0 and 0.01 eV at −1. With self-interaction taken out, the study in r²SCAN traps a hole 0.59 eV from the valence-band top, at a charge of 0. Methods can differ by half an eV or more on such a carrier, even on one structure.", "The following capture's numbers are only for information, and aren't settled, since one of its two states isn't counted as stable. At a charge of 0 the defect can capture an electron from the conduction-band bottom, which frees 2.15 eV. The atoms then move, by 11.2 amu^½ Å in mass-weighted distance, and give 0.69 eV to phonons, so the emission peaks at 1.47 eV. Of that relaxation, 0.06 eV is the correction for the cell's size, mostly for the ions' polarisation beyond it. The motion and its forces are only those within the cell. By the forces that set off that motion, the phonons' mean energy is 22 meV, and so the Huang–Rhys factor is 32. That makes the band 0.29 eV wide at half its height in the cold, and 0.46 eV at 300 K. The two states' parabolas cross 0.78 eV up, which is the classical barrier to capture without light. Any error in DD-RSH-CAM's gap passes into these energies. This capture is at the level (0/−1), 0.70 eV above the valence-band top and 2.15 eV below the conduction-band bottom. That isn't among the levels above, since the state at a charge of 0 misses being stable by 0.18 eV where it comes nearest. In that state, with one unpaired electron and 76% of the atoms' spin on two Se, it has 4 Se at 2.72 to 2.86 Å, where Ge had 4 Se at 2.36 Å, and lies 0.6 Å off the site, and one Se atom has moved 0.8 Å away from the defect's site."]}, "run_times": ["HSE06 single point, with a search for lower states, in our DFT code, 2 runs (48 atoms): 123 to 245 s each on 8 vCPUs (AMD EPYC).", "HSE06 relaxation, with a search for lower states, in our DFT code, 5 runs (48 atoms): 179 to 1,724 s each on 8 vCPUs (AMD EPYC, Intel Xeon).", "HSE06 band edges of the host in our DFT code, 2 runs (6 atoms): 21 to 23 s each on 16 vCPUs (AMD EPYC).", "HSE06 relaxation of the host's own cell in our DFT code (6 atoms): 11 s on 8 vCPUs (AMD EPYC).", "DD-RSH-CAM single point, with a search for lower states, in our DFT code, 2 runs (48 atoms): 302 to 512 s each on 8 vCPUs (AMD EPYC, Intel Xeon).", "DD-RSH-CAM relaxation, with a search for lower states, in our DFT code, 5 runs (48 atoms): 379 to 3,956 s each on 8 vCPUs (AMD EPYC, Intel Xeon).", "DD-RSH-CAM band edges of the host in our DFT code, 2 runs (6 atoms): 33 to 34 s each on 16 vCPUs (AMD EPYC).", "DD-RSH-CAM relaxation of the host's own cell in our DFT code (6 atoms): 17 s on 8 vCPUs (AMD EPYC).", "HSE06 single point of a reference in our DFT code, 2 runs (2 atoms): 19 to 37 s each on 8 vCPUs (AMD EPYC).", "r²SCAN+rVV10 single point, with a search for lower states, in our DFT code, 4 runs (48 atoms): 60 to 120 s each on 8 vCPUs (AMD EPYC, Intel Xeon).", "r²SCAN+rVV10 single point of a reference in our DFT code, 2 runs (2 atoms): 6 s each on 8 vCPUs (AMD EPYC, Intel Xeon)."]}